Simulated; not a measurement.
{"material": "amorphous In₀.₈Ga₀.₂O₁.₅ on InP", "family": "amorphous insulators on silicon, germanium and other cubic channels", "design": {"channel": "InP", "host": "In", "guest": "Ga", "share": 0.2, "nitrogen": 0}, "what": "one periodic stack of amorphous In₀.₈Ga₀.₂O₁.₅ and InP(001), with two interfaces", "formula": "Ga13In101O111P40", "method": "A stack is periodic, with two abrupt interfaces on InP(001), and has no native oxide, interlayer, hydrogen or fixed charge. Both of the channel's faces end in In. The insulator has just enough extra anions to take the electrons of the faces' cut bonds. The insulator was melted and quenched between the faces by the learned potential PET-MAD, with every mass set to 25 u, under restraints that keep the channel whole, its back bonds free of anions, the anions apart and the film unpolarised. Then r²SCAN relaxed it for up to about eight steps at one k-point, with the channel's inner planes held, and lined up the two sides by the potentials at their atoms. The insulator's edges are medians over 6 cells of the glass alone, which PET-MAD quenched and r²SCAN relaxed. They are from PBE0 with 1/ε∞ of exact exchange, in one snapshot of PET-MAD's zero-point and 300 K vibrations. The channel's edges are HSE06's at r²SCAN's lattice, with the valence edge raised as spin–orbit coupling raises r²SCAN's. The code is our DFT code, but for the channel's lattice and spin–orbit shift and the glass's ε∞, which are VASP's.", "check_against_measurements": {"summary": "This method failed its check, against internal photoemission from one group on 12 channels and photoemission from seven groups on silicon. Between channels, a change in the insulator's conduction edge over the channel's valence edge was 0.68 eV off (root mean square), where 0.5 was allowed and predicting no change gives 0.70. A change of insulator was 0.69 eV off for electrons, against 0.64, and 0.87 for holes, against 0.92. Without silica, both were about twice as far off as predicting no change. Against internal photoemission, the conduction edges of insulators other than silica lay 0.5 eV too low on silicon, on average, and 0.5 eV too high on germanium. Barriers for holes were 0.7 eV too high on average, and Al₂O₃'s and HfO₂'s on silicon 0.9 to 2.3 eV too high. Nine of the alloy channels weren't compared, SiGe among them. The channel's gap, which the barrier for electrons subtracts, is unchecked, as are the density, the permittivity and the bonds.", "properties": {}}, "caveats": ["The potential feels no long-range field, and it sets where the ions near the interface end up, and so the interface's dipole. Melting eight pairs again in r²SCAN moved their mean barriers by up to 0.7 eV, and the standard errors leave that out.", "A stack has a gap if r²SCAN gives it over 0.3 eV at its one k-point. The others are averaged in, and the mean is unsound if they are the majority.", "By our own rule, a cell is partly crystallised if its cations' strongest Bragg peak is over half a perfect crystal's. Glassy ones have 0.15 to 0.4 of it, and some lie between.", "The hybrid's gaps of these glasses can miss those of real films by about 2 eV either way. Silica's is 9.9 eV against a measured 8.9 (Afanas'ev and Stesmans, 2000)."], "this_stack": {"electron_barrier_ev": -0.744, "hole_barrier_ev": 2.213, "r2scan_gap_at_one_k_point_ev": 0.464}, "mean_of_all_stacks": {"electron_barrier_ev": -1.061, "hole_barrier_ev": 2.53, "percent_with_a_gap": 60.0}, "partly_crystallised": false, "strongest_bragg_peak_of_the_cations": 0.128, "mean_atom_of_the_channel_faces": {"bonds_to_insulator_anions": 2.625, "bonds_to_insulator_cations": 0.25, "bonds_along_the_face": 0.0, "share_with_under_four_bonds": 0.0}, "largest_force_left_ev_angstrom": 0.064, "quench_ps": 13.8, "structure_from_learned_potential": {"lattice_angstrom": [[11.81, 0.0, 0.0], [0.0, 11.81, 0.0], [0.0, 0.0, 34.475]], "sites_fractional": [["In", 0.0419, 0.0537, 0.4435], ["In", 0.2572, 0.2743, 0.4284], ["In", 0.992, 0.5267, 0.4295], ["In", 0.2674, 0.7305, 0.4394], ["In", 0.4693, 0.983, 0.4284], ["In", 0.7675, 0.2595, 0.4315], ["In", 0.5308, 0.4718, 0.4295], ["In", 0.7126, 0.7246, 0.4335], ["P", 0.1195, 0.3892, 0.3876], ["P", 0.3739, 0.1327, 0.3854], ["P", 0.1341, 0.8835, 0.3947], ["P", 0.39, 0.6182, 0.3902], ["P", 0.6425, 0.3645, 0.38], ["P", 0.8927, 0.1267, 0.3908], ["P", 0.6195, 0.8753, 0.3881], ["P", 0.8654, 0.6374, 0.3838], ["In", 0.0034, 0.2539, 0.3441], ["In", 0.2464, 0.9999, 0.3453], ["In", 0.0093, 0.7634, 0.3466], ["In", 0.2552, 0.5065, 0.3449], ["In", 0.5011, 0.2486, 0.3419], ["In", 0.7557, 0.0026, 0.3461], ["In", 0.4972, 0.749, 0.3438], ["In", 0.7554, 0.5043, 0.3409], ["P", 0.125, 0.125, 0.2997], ["P", 0.375, 0.375, 0.2997], ["P", 0.125, 0.625, 0.2997], ["P", 0.375, 0.875, 0.2997], ["P", 0.625, 0.125, 0.2997], ["P", 0.875, 0.375, 0.2997], ["P", 0.625, 0.625, 0.2997], ["P", 0.875, 0.875, 0.2997], ["In", 0.0, 0.0, 0.2569], ["In", 0.25, 0.25, 0.2569], ["In", 0.0, 0.5, 0.2569], ["In", 0.25, 0.75, 0.2569], ["In", 0.5, 0.0, 0.2569], ["In", 0.75, 0.25, 0.2569], ["In", 0.5, 0.5, 0.2569], ["In", 0.75, 0.75, 0.2569], ["P", 0.125, 0.375, 0.2141], ["P", 0.375, 0.125, 0.2141], ["P", 0.125, 0.875, 0.2141], ["P", 0.375, 0.625, 0.2141], ["P", 0.625, 0.375, 0.2141], ["P", 0.875, 0.125, 0.2141], ["P", 0.625, 0.875, 0.2141], ["P", 0.875, 0.625, 0.2141], ["In", 0.0, 0.25, 0.1713], ["In", 0.25, 0.0, 0.1713], ["In", 0.0, 0.75, 0.1713], ["In", 0.25, 0.5, 0.1713], ["In", 0.5, 0.25, 0.1713], ["In", 0.75, 0.0, 0.1713], ["In", 0.5, 0.75, 0.1713], ["In", 0.75, 0.5, 0.1713], ["P", 0.125, 0.125, 0.1285], ["P", 0.375, 0.375, 0.1285], ["P", 0.125, 0.625, 0.1285], ["P", 0.375, 0.875, 0.1285], ["P", 0.625, 0.125, 0.1285], ["P", 0.875, 0.375, 0.1285], ["P", 0.625, 0.625, 0.1285], ["P", 0.875, 0.875, 0.1285], ["In", 0.9929, 0.0031, 0.0846], ["In", 0.257, 0.2444, 0.0851], ["In", 0.001, 0.4958, 0.0858], ["In", 0.2466, 0.7512, 0.0858], ["In", 0.4982, 0.0053, 0.0838], ["In", 0.7503, 0.2494, 0.085], ["In", 0.4984, 0.5034, 0.0869], ["In", 0.7514, 0.7472, 0.0837], ["P", 0.1277, 0.3698, 0.0444], ["P", 0.3829, 0.1334, 0.0389], ["P", 0.1101, 0.864, 0.0433], ["P", 0.3788, 0.6314, 0.0439], ["P", 0.6119, 0.3716, 0.0456], ["P", 0.8782, 0.1332, 0.041], ["P", 0.6257, 0.8752, 0.0395], ["P", 0.8694, 0.6075, 0.0409], ["In", 0.0383, 0.2398, 0.9946], ["In", 0.239, 0.0009, 0.0078], ["In", 0.0122, 0.7125, 0.0004], ["In", 0.2617, 0.4911, 0.0054], ["In", 0.5099, 0.2711, 0.987], ["In", 0.7384, 0.016, 0.9998], ["In", 0.4672, 0.7827, 0.0004], ["In", 0.7349, 0.4815, 0.9986], ["O", 0.8748, 0.3805, 0.4584], ["In", 0.5811, 0.8412, 0.8633], ["In", 0.1342, 0.1108, 0.9164], ["Ga", 0.9545, 0.6592, 0.8141], ["O", 0.7609, 0.8629, 0.6522], ["O", 0.1213, 0.0947, 0.9783], ["O", 0.5581, 0.0519, 0.7728], ["In", 0.9995, 0.0935, 0.7308], ["O", 0.3204, 0.8007, 0.683], ["O", 0.279, 0.1701, 0.8874], ["In", 0.738, 0.9065, 0.5905], ["In", 0.4936, 0.0692, 0.6526], ["O", 0.9198, 0.8688, 0.5967], ["In", 0.9625, 0.5209, 0.5788], ["O", 0.7708, 0.9957, 0.5392], ["O", 0.096, 0.988, 0.5704], ["O", 0.9249, 0.0172, 0.683], ["O", 0.534, 0.5165, 0.9047], ["In", 0.1011, 0.8401, 0.8704], ["O", 0.5598, 0.4604, 0.6142], ["Ga", 0.1348, 0.6016, 0.508], ["Ga", 0.3363, 0.7403, 0.7317], ["O", 0.4486, 0.812, 0.7606], ["O", 0.127, 0.518, 0.5546], ["O", 0.916, 0.9394, 0.4798], ["O", 0.6521, 0.2575, 0.5522], ["In", 0.0135, 0.332, 0.5001], ["O", 0.0806, 0.2224, 0.7683], ["In", 0.3479, 0.0676, 0.8443], ["O", 0.6367, 0.2648, 0.7776], ["In", 0.9834, 0.1916, 0.8198], ["O", 0.714, 0.1154, 0.4678], ["In", 0.8813, 0.4367, 0.6623], ["In", 0.5605, 0.1116, 0.9043], ["O", 0.7984, 0.5074, 0.5476], ["In", 0.7506, 0.0137, 0.6974], ["O", 0.0125, 0.3635, 0.8467], ["In", 0.1473, 0.5041, 0.8498], ["In", 0.5258, 0.6753, 0.7929], ["Ga", 0.4158, 0.8507, 0.5967], ["O", 0.7135, 0.6024, 0.9564], ["In", 0.519, 0.1938, 0.7345], ["O", 0.017, 0.0104, 0.7867], ["O", 0.387, 0.1178, 0.7013], ["In", 0.2353, 0.9602, 0.6723], ["O", 0.4764, 0.7412, 0.9421], ["In", 0.5897, 0.7345, 0.5224], ["O", 0.3452, 0.9829, 0.6205], ["O", 0.7425, 0.4223, 0.7029], ["O", 0.4589, 0.4761, 0.8144], ["O", 0.2779, 0.7537, 0.593], ["In", 0.7588, 0.493, 0.4893], ["O", 0.9961, 0.1534, 0.4956], ["O", 0.2328, 0.3554, 0.7226], ["O", 0.7492, 0.8991, 0.7481], ["O", 0.5333, 0.5866, 0.5481], ["O", 0.0663, 0.5105, 0.9039], ["O", 0.4878, 0.0518, 0.4846], ["In", 0.3285, 0.8535, 0.9195], ["O", 0.5651, 0.9383, 0.616], ["In", 0.8116, 0.263, 0.5777], ["O", 0.8269, 0.0905, 0.8245], ["In", 0.1911, 0.3903, 0.5891], ["O", 0.2831, 0.6062, 0.4908], ["O", 0.5746, 0.9376, 0.7002], ["O", 0.8221, 0.4439, 0.8984], ["O", 0.1075, 0.8538, 0.6469], ["O", 0.1664, 0.9393, 0.9172], ["O", 0.9718, 0.7034, 0.9396], ["O", 0.9882, 0.1494, 0.8818], ["O", 0.6356, 0.1584, 0.6868], ["In", 0.1547, 0.4414, 0.677], ["Ga", 0.5909, 0.6487, 0.9259], ["In", 0.8651, 0.9254, 0.7998], ["In", 0.836, 0.6297, 0.9065], ["O", 0.6241, 0.1262, 0.9701], ["O", 0.8306, 0.0531, 0.9487], ["O", 0.619, 0.5966, 0.4642], ["O", 0.6997, 0.7438, 0.571], ["O", 0.9133, 0.6963, 0.7003], ["In", 0.9024, 0.7431, 0.6419], ["In", 0.1006, 0.8083, 0.5805], ["In", 0.8218, 0.4335, 0.835], ["O", 0.0471, 0.4167, 0.6282], ["O", 0.269, 0.5151, 0.6324], ["Ga", 0.5265, 0.328, 0.8131], ["O", 0.6874, 0.7355, 0.8961], ["O", 0.5081, 0.1823, 0.8448], ["O", 0.1973, 0.3319, 0.4918], ["O", 0.0267, 0.5046, 0.4876], ["O", 0.9861, 0.5624, 0.7732], ["In", 0.6817, 0.571, 0.5875], ["In", 0.5909, 0.8036, 0.6605], ["O", 0.8891, 0.1105, 0.5927], ["O", 0.6509, 0.6743, 0.6948], ["O", 0.7757, 0.3273, 0.6314], ["O", 0.9046, 0.2899, 0.9592], ["O", 0.6666, 0.9993, 0.8715], ["In", 0.4964, 0.3212, 0.575], ["O", 0.2278, 0.9234, 0.8393], ["O", 0.8823, 0.338, 0.7887], ["In", 0.7788, 0.2978, 0.7422], ["Ga", 0.7508, 0.973, 0.487], ["In", 0.9478, 0.0423, 0.5396], ["In", 0.5925, 0.5258, 0.7188], ["In", 0.2616, 0.1859, 0.7413], ["O", 0.5155, 0.3741, 0.7068], ["O", 0.6798, 0.3458, 0.9631], ["In", 0.3415, 0.4411, 0.5029], ["O", 0.3029, 0.0283, 0.5409], ["O", 0.3603, 0.38, 0.9742], ["O", 0.4824, 0.7229, 0.6222], ["Ga", 0.7695, 0.2081, 0.9502], ["O", 0.4283, 0.2685, 0.5202], ["O", 0.0821, 0.678, 0.8428], ["O", 0.8417, 0.6068, 0.8447], ["O", 0.1544, 0.0919, 0.6396], ["In", 0.0507, 0.3993, 0.7638], ["O", 0.4087, 0.2851, 0.7749], ["Ga", 0.5767, 0.9069, 0.7563], ["In", 0.3112, 0.3244, 0.9177], ["O", 0.1504, 0.6109, 0.9808], ["O", 0.4868, 0.2633, 0.9243], ["O", 0.1961, 0.7799, 0.756], ["In", 0.266, 0.1793, 0.5133], ["In", 0.9838, 0.349, 0.9073], ["O", 0.8368, 0.658, 0.4731], ["O", 0.3674, 0.8672, 0.4633], ["O", 0.3026, 0.4685, 0.8805], ["In", 0.7758, 0.7199, 0.7381], ["O", 0.9959, 0.396, 0.7059], ["O", 0.6669, 0.8418, 0.4805], ["In", 0.2062, 0.6921, 0.6468], ["In", 0.055, 0.6866, 0.7357], ["In", 0.9976, 0.0113, 0.6287], ["O", 0.3511, 0.8981, 0.9781], ["O", 0.4642, 0.8475, 0.5444], ["O", 0.7227, 0.2059, 0.8988], ["O", 0.0951, 0.6813, 0.4505], ["O", 0.2217, 0.2221, 0.5725], ["Ga", 0.3969, 0.9441, 0.5099], ["O", 0.9562, 0.3423, 0.557], ["O", 0.4672, 0.6905, 0.8505], ["O", 0.9176, 0.7691, 0.7784], ["Ga", 0.4334, 0.5411, 0.8636], ["O", 0.4149, 0.5989, 0.7436], ["O", 0.496, 0.2268, 0.6248], ["O", 0.2969, 0.0794, 0.7879], ["In", 0.645, 0.3753, 0.9032], ["O", 0.6269, 0.83, 0.8057], ["O", 0.0685, 0.7375, 0.5266], ["O", 0.3905, 0.3828, 0.4489], ["O", 0.3554, 0.436, 0.5642], ["O", 0.8281, 0.1336, 0.7398], ["Ga", 0.117, 0.6344, 0.9289], ["O", 0.8327, 0.5738, 0.6249], ["O", 0.1936, 0.4624, 0.7945], ["O", 0.6704, 0.5989, 0.7687], ["In", 0.4105, 0.5797, 0.5961], ["In", 0.6553, 0.1151, 0.8167], ["O", 0.2186, 0.7229, 0.9037], ["O", 0.6443, 0.355, 0.4703], ["In", 0.967, 0.7705, 0.4792], ["In", 0.8435, 0.0341, 0.8871], ["O", 0.2064, 0.121, 0.4578], ["O", 0.4455, 0.9586, 0.8868], ["O", 0.042, 0.663, 0.6129], ["In", 0.1869, 0.9425, 0.7807], ["O", 0.1702, 0.6065, 0.6996], ["In", 0.5835, 0.2033, 0.4983], ["O", 0.1341, 0.2899, 0.9364], ["O", 0.1678, 0.0323, 0.7237], ["In", 0.3415, 0.446, 0.7619], ["Ga", 0.2275, 0.0714, 0.5908], ["O", 0.927, 0.8924, 0.8599], ["In", 0.6136, 0.3258, 0.657], ["O", 0.653, 0.3801, 0.8432]]}, "structure_after_r2scan": {"lattice_angstrom": [[11.81, 0.0, 0.0], [0.0, 11.81, 0.0], [0.0, 0.0, 34.475]], "sites_fractional": [["In", 0.041, 0.0497, 0.4411], ["In", 0.258, 0.271, 0.4268], ["In", 0.9939, 0.5228, 0.4277], ["In", 0.2661, 0.7291, 0.4374], ["In", 0.4704, 0.9795, 0.4272], ["In", 0.7685, 0.2565, 0.4301], ["In", 0.5305, 0.4695, 0.4274], ["In", 0.7124, 0.7204, 0.4324], ["P", 0.1209, 0.3875, 0.3867], ["P", 0.3769, 0.1315, 0.385], ["P", 0.1362, 0.8823, 0.3943], ["P", 0.3908, 0.6171, 0.3896], ["P", 0.6445, 0.3626, 0.3791], ["P", 0.8938, 0.1249, 0.3896], ["P", 0.6212, 0.8737, 0.3877], ["P", 0.8664, 0.6369, 0.3832], ["In", 0.0032, 0.2536, 0.3434], ["In", 0.2476, 0.0003, 0.3449], ["In", 0.0099, 0.7635, 0.3463], ["In", 0.256, 0.5066, 0.3444], ["In", 0.5014, 0.249, 0.3413], ["In", 0.7558, 0.0023, 0.3457], ["In", 0.4977, 0.7487, 0.3434], ["In", 0.7555, 0.5046, 0.3404], ["P", 0.125, 0.125, 0.2997], ["P", 0.375, 0.375, 0.2997], ["P", 0.125, 0.625, 0.2997], ["P", 0.375, 0.875, 0.2997], ["P", 0.625, 0.125, 0.2997], ["P", 0.875, 0.375, 0.2997], ["P", 0.625, 0.625, 0.2997], ["P", 0.875, 0.875, 0.2997], ["In", 0.0, 0.0, 0.2569], ["In", 0.25, 0.25, 0.2569], ["In", 0.0, 0.5, 0.2569], ["In", 0.25, 0.75, 0.2569], ["In", 0.5, 0.0, 0.2569], ["In", 0.75, 0.25, 0.2569], ["In", 0.5, 0.5, 0.2569], ["In", 0.75, 0.75, 0.2569], ["P", 0.125, 0.375, 0.2141], ["P", 0.375, 0.125, 0.2141], ["P", 0.125, 0.875, 0.2141], ["P", 0.375, 0.625, 0.2141], ["P", 0.625, 0.375, 0.2141], ["P", 0.875, 0.125, 0.2141], ["P", 0.625, 0.875, 0.2141], ["P", 0.875, 0.625, 0.2141], ["In", 0.0, 0.25, 0.1713], ["In", 0.25, 0.0, 0.1713], ["In", 0.0, 0.75, 0.1713], ["In", 0.25, 0.5, 0.1713], ["In", 0.5, 0.25, 0.1713], ["In", 0.75, 0.0, 0.1713], ["In", 0.5, 0.75, 0.1713], ["In", 0.75, 0.5, 0.1713], ["P", 0.125, 0.125, 0.1285], ["P", 0.375, 0.375, 0.1285], ["P", 0.125, 0.625, 0.1285], ["P", 0.375, 0.875, 0.1285], ["P", 0.625, 0.125, 0.1285], ["P", 0.875, 0.375, 0.1285], ["P", 0.625, 0.625, 0.1285], ["P", 0.875, 0.875, 0.1285], ["In", 0.9927, 0.0029, 0.085], ["In", 0.2563, 0.2454, 0.0849], ["In", 0.0001, 0.4968, 0.0857], ["In", 0.2458, 0.7513, 0.0858], ["In", 0.4985, 0.0051, 0.0836], ["In", 0.7493, 0.2501, 0.0849], ["In", 0.4973, 0.504, 0.0869], ["In", 0.751, 0.7465, 0.084], ["P", 0.1246, 0.3687, 0.0435], ["P", 0.3831, 0.1344, 0.0379], ["P", 0.1089, 0.8646, 0.0424], ["P", 0.3764, 0.6304, 0.0427], ["P", 0.6078, 0.3697, 0.0448], ["P", 0.875, 0.1303, 0.0401], ["P", 0.6233, 0.8719, 0.0384], ["P", 0.8666, 0.6067, 0.0398], ["In", 0.0322, 0.2345, 0.9955], ["In", 0.2382, 0.0019, 0.008], ["In", 0.008, 0.7152, 0.9999], ["In", 0.2584, 0.4902, 0.0046], ["In", 0.5072, 0.2701, 0.9859], ["In", 0.7358, 0.0115, 0.9986], ["In", 0.4626, 0.7824, 0.9994], ["In", 0.7302, 0.48, 0.9984], ["O", 0.8769, 0.3784, 0.4563], ["In", 0.5756, 0.8394, 0.8623], ["In", 0.131, 0.1111, 0.9157], ["Ga", 0.95, 0.6557, 0.8121], ["O", 0.7617, 0.8613, 0.6509], ["O", 0.1215, 0.0949, 0.977], ["O", 0.5592, 0.0509, 0.7699], ["In", 0.9965, 0.0915, 0.7296], ["O", 0.3163, 0.7975, 0.6806], ["O", 0.2743, 0.1698, 0.8851], ["In", 0.738, 0.9069, 0.5892], ["In", 0.4917, 0.0651, 0.6514], ["O", 0.9188, 0.8666, 0.5943], ["In", 0.9655, 0.5155, 0.5774], ["O", 0.7697, 0.9913, 0.537], ["O", 0.0941, 0.9875, 0.5679], ["O", 0.9216, 0.0209, 0.6807], ["O", 0.5317, 0.5153, 0.9025], ["In", 0.0972, 0.8372, 0.8693], ["O", 0.5638, 0.4555, 0.6129], ["Ga", 0.1367, 0.5974, 0.507], ["Ga", 0.3324, 0.737, 0.7292], ["O", 0.4461, 0.809, 0.7571], ["O", 0.1302, 0.5135, 0.5534], ["O", 0.9145, 0.9343, 0.4772], ["O", 0.654, 0.2524, 0.5509], ["In", 0.0149, 0.3287, 0.498], ["O", 0.0775, 0.2186, 0.7677], ["In", 0.3423, 0.0634, 0.8436], ["O", 0.6331, 0.2642, 0.7761], ["In", 0.9791, 0.1903, 0.8193], ["O", 0.713, 0.1086, 0.465], ["In", 0.8805, 0.4368, 0.6618], ["In", 0.5584, 0.109, 0.9035], ["O", 0.8018, 0.5022, 0.5462], ["In", 0.7485, 0.0112, 0.6962], ["O", 0.0054, 0.3622, 0.8465], ["In", 0.1433, 0.5052, 0.8493], ["In", 0.521, 0.6747, 0.7913], ["Ga", 0.4093, 0.8472, 0.5948], ["O", 0.7088, 0.5992, 0.9549], ["In", 0.5171, 0.194, 0.7328], ["O", 0.013, 0.0027, 0.7835], ["O", 0.3851, 0.1197, 0.6995], ["In", 0.2304, 0.9565, 0.6706], ["O", 0.4718, 0.74, 0.9406], ["In", 0.5909, 0.7332, 0.5222], ["O", 0.3444, 0.9802, 0.6195], ["O", 0.7405, 0.4202, 0.7016], ["O", 0.4574, 0.4734, 0.8131], ["O", 0.2697, 0.7602, 0.5911], ["In", 0.7598, 0.4893, 0.4875], ["O", 0.992, 0.151, 0.493], ["O", 0.23, 0.3536, 0.722], ["O", 0.745, 0.895, 0.7459], ["O", 0.5379, 0.5837, 0.5475], ["O", 0.0619, 0.512, 0.9027], ["O", 0.487, 0.0485, 0.4835], ["In", 0.3236, 0.8511, 0.9191], ["O", 0.5658, 0.9372, 0.614], ["In", 0.8134, 0.2619, 0.5761], ["O", 0.8241, 0.0877, 0.8224], ["In", 0.1945, 0.3864, 0.5878], ["O", 0.2835, 0.602, 0.489], ["O", 0.5713, 0.9345, 0.6977], ["O", 0.8187, 0.444, 0.8981], ["O", 0.0988, 0.8508, 0.6468], ["O", 0.1638, 0.9393, 0.9146], ["O", 0.9671, 0.7051, 0.938], ["O", 0.9867, 0.1431, 0.8794], ["O", 0.6347, 0.1556, 0.6852], ["In", 0.154, 0.4392, 0.676], ["Ga", 0.5863, 0.647, 0.9252], ["In", 0.8615, 0.9212, 0.7986], ["In", 0.8313, 0.6295, 0.9058], ["O", 0.6216, 0.1224, 0.9678], ["O", 0.8269, 0.0479, 0.9467], ["O", 0.6197, 0.5914, 0.4621], ["O", 0.7003, 0.7422, 0.5708], ["O", 0.9101, 0.6918, 0.6982], ["In", 0.905, 0.7423, 0.6402], ["In", 0.0964, 0.8079, 0.5777], ["In", 0.8209, 0.4294, 0.8354], ["O", 0.0495, 0.413, 0.6268], ["O", 0.2721, 0.5129, 0.6314], ["Ga", 0.5242, 0.3248, 0.8127], ["O", 0.6815, 0.7323, 0.8941], ["O", 0.505, 0.1803, 0.8429], ["O", 0.1988, 0.3281, 0.4907], ["O", 0.0283, 0.5019, 0.4863], ["O", 0.9836, 0.5597, 0.7709], ["In", 0.6866, 0.5675, 0.586], ["In", 0.5907, 0.8014, 0.6576], ["O", 0.8859, 0.1065, 0.5906], ["O", 0.6482, 0.6692, 0.6914], ["O", 0.778, 0.3266, 0.6299], ["O", 0.9028, 0.2833, 0.9576], ["O", 0.6632, 0.9968, 0.8693], ["In", 0.4972, 0.3133, 0.5729], ["O", 0.2228, 0.9192, 0.837], ["O", 0.8798, 0.336, 0.7876], ["In", 0.776, 0.2963, 0.7415], ["Ga", 0.7502, 0.9677, 0.4848], ["In", 0.9453, 0.0405, 0.537], ["In", 0.5879, 0.5232, 0.7168], ["In", 0.2604, 0.1835, 0.741], ["O", 0.5144, 0.3711, 0.7039], ["O", 0.6786, 0.3429, 0.9618], ["In", 0.3423, 0.4374, 0.5014], ["O", 0.3024, 0.0235, 0.5395], ["O", 0.3581, 0.3813, 0.9721], ["O", 0.476, 0.7209, 0.6207], ["Ga", 0.7663, 0.2041, 0.9492], ["O", 0.4304, 0.2635, 0.518], ["O", 0.0795, 0.6776, 0.8394], ["O", 0.8392, 0.6039, 0.8434], ["O", 0.1527, 0.0878, 0.6372], ["In", 0.0474, 0.3959, 0.7628], ["O", 0.4057, 0.2832, 0.7733], ["Ga", 0.5732, 0.9051, 0.7542], ["In", 0.3079, 0.323, 0.9166], ["O", 0.1453, 0.6114, 0.9802], ["O", 0.4839, 0.2615, 0.9223], ["O", 0.1931, 0.7782, 0.7531], ["In", 0.2685, 0.1745, 0.5113], ["In", 0.9809, 0.3509, 0.9077], ["O", 0.8349, 0.6549, 0.4727], ["O", 0.3667, 0.8647, 0.4616], ["O", 0.2997, 0.4657, 0.8781], ["In", 0.7714, 0.7165, 0.7354], ["O", 0.9953, 0.3915, 0.7045], ["O", 0.6647, 0.8373, 0.4793], ["In", 0.2044, 0.6894, 0.6441], ["In", 0.0512, 0.6856, 0.7339], ["In", 0.9951, 0.01, 0.6268], ["O", 0.3472, 0.8981, 0.9768], ["O", 0.4624, 0.843, 0.5432], ["O", 0.7213, 0.203, 0.8972], ["O", 0.0946, 0.6782, 0.4475], ["O", 0.2269, 0.2189, 0.571], ["Ga", 0.397, 0.9398, 0.5084], ["O", 0.9598, 0.3372, 0.5554], ["O", 0.4602, 0.6892, 0.8481], ["O", 0.9115, 0.7648, 0.7761], ["Ga", 0.4301, 0.5398, 0.8623], ["O", 0.4087, 0.5952, 0.7415], ["O", 0.4985, 0.2218, 0.623], ["O", 0.2966, 0.0744, 0.7864], ["In", 0.6421, 0.3729, 0.9027], ["O", 0.6197, 0.8293, 0.8042], ["O", 0.07, 0.7342, 0.5241], ["O", 0.3901, 0.3818, 0.447], ["O", 0.3592, 0.4312, 0.563], ["O", 0.8252, 0.1322, 0.7381], ["Ga", 0.1119, 0.6346, 0.9289], ["O", 0.8353, 0.5716, 0.6235], ["O", 0.1887, 0.4576, 0.7944], ["O", 0.664, 0.5988, 0.766], ["In", 0.4198, 0.5682, 0.5967], ["In", 0.6519, 0.1123, 0.8155], ["O", 0.2132, 0.7207, 0.9022], ["O", 0.6471, 0.3494, 0.4695], ["In", 0.967, 0.7654, 0.477], ["In", 0.8406, 0.0315, 0.8856], ["O", 0.2049, 0.1178, 0.456], ["O", 0.441, 0.9561, 0.8851], ["O", 0.0423, 0.6607, 0.6102], ["In", 0.1836, 0.9397, 0.7788], ["O", 0.1646, 0.6053, 0.697], ["In", 0.5863, 0.1979, 0.4966], ["O", 0.132, 0.2899, 0.9341], ["O", 0.1657, 0.0321, 0.7216], ["In", 0.337, 0.444, 0.7626], ["Ga", 0.2273, 0.0682, 0.5889], ["O", 0.9228, 0.8889, 0.8579], ["In", 0.6158, 0.3212, 0.6554], ["O", 0.6516, 0.3765, 0.8423]]}, "definitions": "The barrier for holes is the channel's valence edge less the insulator's, and that for electrons is the insulator's conduction edge less the channel's. By our own rule, the glass's valence edge passes over one filled level for every 20 anions, which in oxides usually puts it 0.2 to 0.7 eV under the highest, and with nitrogen can put it further. Its conduction edge passes over up to as many empty levels that are spread over fewer than ten atoms.", "run_times": ["r²SCAN and HSE06 on the channel's crystal in our DFT code (8 atoms): 28 s on 16 vCPUs (AMD EPYC).", "melt, quench and vibrations of the glass with PET-MAD, 6 runs (115 atoms): 1,125 to 2,936 s each on 4 vCPUs (AMD EPYC, Intel Xeon).", "r²SCAN relaxation of the glass in our DFT code, 6 runs (115 atoms): 161 to 411 s each on 16 vCPUs (AMD EPYC, Intel Xeon).", "levels of the glass in our DFT code, once with HSE06 and twice with dielectric-dependent PBE0, 6 runs (115 atoms): 314 to 656 s each on 16 vCPUs (AMD EPYC, Intel Xeon).", "melt and quench of the insulator on the channel with PET-MAD, 10 runs (265 atoms): 1,167 to 1,641 s each on 16 vCPUs (AMD EPYC).", "r²SCAN relaxation of the stack in our DFT code, 10 runs (265 atoms): 251 to 533 s each on 16 vCPUs (AMD EPYC, Intel Xeon)."]}